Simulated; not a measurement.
{"formula": "SF6", "space_group": "C2/m", "property": "point defect", "of": {"defect": "F vacancy", "site_is_one_of": [["F", "4i", 0.0705, 0, 0.2917], ["F", "4i", 0.2533, 0, 0.6493], ["F", "4i", 0.4104, 0, 0.1906], ["F", "8j", 0.0666, 0.1393, 0.876], ["F", "8j", 0.1063, 0.3607, 0.4019], ["F", "8j", 0.23, 0.3607, 0.7584]]}, "method": {"name": "DD-RSH-CAM supercell at one k-point, with the atoms held where r²SCAN+rVV10 left them after a search in PBEsol, and corrected for its size", "program": "VASP 6.6.1, with our DFT code for the band gap and the permittivities, and pydefect 0.10.1 for the correction", "known_error": "Seven anion vacancies' levels were 0.2 eV from measured ones on average."}, "notes": ["In our tests on seven alkali halides, DD-RSH-CAM's gap was within 0.45 eV of the measured one in five, and 0.8 and 1.3 eV too wide in the two fluorides. So this gap may be too wide, and levels may lie nearer one edge or both than is given.", "The remaining notes are on the crystal's structure and ground state.", "In a crystal of molecules, the gap in r²SCAN+rVV10 was typically 35 to 45% narrower than by G₀W₀ in our tests."], "caution": "Some of these results are doubtful; see the notes after them.", "values": {"host_band_gap_eV": 14.98, "stable_charges": [1, 0, -1], "transition_levels": [{"charges": "+1/0", "above_valence_band_eV": 7.31, "below_conduction_band_eV": 7.67}, {"charges": "0/-1", "above_valence_band_eV": 11.24, "below_conduction_band_eV": 3.74}]}, "structure": {"cell": {"a": 13.445, "b": 7.991, "c": 4.643, "beta": 95.78}, "sites": [["S", "2a", 0, 0, 0], ["S", "4i", 0.3319, 0, 0.42], ["F", "4i", 0.0705, 0, 0.2917], ["F", "4i", 0.2533, 0, 0.6493], ["F", "4i", 0.4104, 0, 0.1906], ["F", "8j", 0.0666, 0.1393, 0.876], ["F", "8j", 0.1063, 0.3607, 0.4019], ["F", "8j", 0.23, 0.3607, 0.7584]], "relaxed_in": "r²SCAN+rVV10", "starting_structure": "a measured one from the Crystallography Open Database"}, "ground_state": {"method": "r²SCAN+rVV10", "program": "our DFT code", "energy_above_hull_meV_per_atom": 0, "magnetic_order": "none"}, "notes_on_the_results": {"notes": ["Charges from +1 to −1 were calculated, in a supercell of 126 atoms whose images lie 11.6 Å apart. There, at one k-point, VASP relaxed seven defect structures with PBEsol, and then, with r²SCAN+rVV10, the best at each charge that the defect held. A relaxation stops, often at its first step in the second functional, once it is predicted to gain under 4 meV more in the first or 8 meV in the second, and that gain is counted. One that runs out of steps may have up to 50 meV left. The size correction (after Kumagai and Oba) uses a static permittivity of 2.5. Of the six sites that F has, only three were calculated.", "VASP then ran DD-RSH-CAM on three of the defect's structures and on the perfect cell, with the atoms held. Those are the states that were stable in r²SCAN or might become so, and the hybrid hasn't tested any other charge. The valence-band top is the perfect cell's highest level, moved by r²SCAN's step from its k-point to the true top, and the gap of 15.0 eV is DD-RSH-CAM's by our DFT code. DD-RSH-CAM's share of exact exchange falls from 100% at short range to 53% at long range, which is the inverse of the crystal's electronic permittivity, and is half way between at 0.3 Å.", "As the Fermi level rises through the gap, the defect's charge goes from +1 to 0, then −1. (+1/0) lies 7.31 eV above the valence-band top and 7.67 eV below the conduction-band bottom. (0/−1) lies 11.24 eV above the valence-band top and 3.74 eV below the conduction-band bottom.", "Counting from the valence-band top, the study from r²SCAN+rVV10's energies, in HSE06's gap of 9.2 eV, has (+1/0) at 3.19 eV; (0/−1) at 6.62 eV. That puts (+1/0) 6.00 eV and (0/−1) 2.57 eV below HSE06's conduction-band bottom.", "At a charge of +1, its nearest S (at first 1.57 Å away) moves about 0.2 Å outwards. At a charge of 0, with one unpaired electron and 98% of the atoms' spin on one S and four F, its nearest S (at first 1.57 Å away) moves by under 0.05 Å on average. At a charge of −1, its nearest S (at first 1.57 Å away) moves about 0.15 Å inwards.", "At a charge of −1, DD-RSH-CAM leaves a force of 2.6 eV/Å, net of any in the perfect cell, on an atom, so that state might gain up to some tenths of an eV by relaxing.", "It didn't settle on every site, so a lower one may have been missed.", "The remaining notes are on the crystal's structure and ground state.", "Its volume ends 7% smaller than in the measured structure from which it began. The calculation leaves out thermal and zero-point expansion."]}, "run_times": {"this_property": ["Our DFT code, r²SCAN DFPT permittivity and Born charges with their ground state (21 atoms, 36 k-points): 58 s on 16 vCPUs (AMD EPYC).", "Our DFT code, RPA@r²SCAN dielectric matrix at one q-point with its ground state (21 atoms, 2 k-points, 1,035 empty bands, 150 eV screening cutoff): 12 s on 16 vCPUs (AMD EPYC).", "Our DFT code, DD-RSH-CAM single point (21 atoms, 36 k-points): 40 s on 16 vCPUs (AMD EPYC).", "Our DFT code, DD-RSH-CAM's screened stand-in single point with band energies (21 atoms, 36 k-points, bands at 1 k-point): 91 s on 16 vCPUs (Intel Xeon).", "Our DFT code, r²SCAN single point (21 atoms, 36 k-points): 7 s on 4 vCPUs (Intel Xeon).", "Our DFT code, r²SCAN single point (21 atoms, 144 k-points): 12 s on 16 vCPUs (Intel Xeon).", "Our DFT code, r²SCAN single point with band energies, 2 runs (21 atoms): 8 s (105 k-points, bands at 4 k-points) and 10 s (36 k-points, bands at 92 k-points) on 16 vCPUs (Intel Xeon).", "Our DFT code, r²SCAN single point with band energies (21 atoms, 36 k-points, bands at 30 k-points): 13 s on 4 vCPUs (Intel Xeon).", "Our DFT code, HSE06 single point with band energies (21 atoms, 36 k-points, bands at 1 k-point): 2.3 min on 16 vCPUs (Intel Xeon).", "Our DFT code, r²SCAN DFPT Γ-point phonons, permittivity and Born charges with their ground state (21 atoms, 36 k-points): 4.9 min on 16 vCPUs (Intel Xeon).", "pydefect, finite-size charge corrections, 6 runs: 2 to 3 s each on 4 vCPUs (AMD EPYC), summing to 15 s.", "Its runs, timed or not, include those on the perfect crystal, and the semilocal search for the defect's structures."]}}